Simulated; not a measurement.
{"formula": "CoCrO4·H2O", "space_group": "C2/c", "property": "magnetic ground state among collinear orders", "method": {"name": "r²SCAN+U (U = 2.3 eV on Co and 1 eV on Cr)", "program": "dft", "known_error": "On oxides and halides with a U in our tests, it told rightly whether a magnet has a net moment or is an antiferromagnet in 158 of 184, missed measured ordered moments by 0.3 μB on average, and gave an order to 10 of 11 that really have none. Its competing phases and elements may have used any of our builds. Put on one zero, their energies agreed within 0.13 meV per atom in nine of ten, but about one magnetic run in fifty ended in another state."}, "notes": ["The moments are spins alone, and a site's is that within a sphere whose radius is about 0.4 of its atom's shortest bond.", "In our tests on oxides, the gap in r²SCAN with a U missed measured ones by 0.5 eV on average, and was about as often too wide as too narrow."], "caution": "Some of these results are doubtful; see the notes after them.", "structure": {"cell": {"a": 7.005, "b": 8.125, "c": 7.745, "beta": 117.97}, "sites": [["Co", "4a", 0, 0, 0], ["Cr", "4e", 0, 0.332, 0.25], ["O", "4e", 0, 0.869, 0.25], ["O", "8f", 0.1107, 0.2149, 0.1462], ["O", "8f", 0.1895, 0.4461, 0.4152], ["H", "8f", 0.1279, 0.2033, 0.7996]], "relaxed_in": "r²SCAN+U (U = 2.3 eV on Co and 1 eV on Cr)", "starting_structure": "a calculated one from the Open Quantum Materials Database"}, "values": {"magnetic_order": "antiferromagnetic", "kind_of_order_is_decided_in_this_method": true, "net_moment_μB_per_formula_unit": 0.0, "site_moments_μB": {"Co": [2.55, -2.55]}, "list_of_orders": [{"order": "the ground state's order (spins opposed in all of the Co–Co pairs at 3.87 Å and none at 5.37 Å)", "energy_meV_per_magnetic_atom": -11.8}, {"order": "spins opposed in all of the Co–Co pairs at 3.87 Å and half at 5.37 Å", "energy_meV_per_magnetic_atom": -10.1}, {"order": "spins opposed in none of the Co–Co pairs at 3.87 Å and all at 5.37 Å", "energy_meV_per_magnetic_atom": -9.5}, {"order": "spins opposed in half of the Co–Co pairs at 3.87 Å and all at 5.37 Å", "energy_meV_per_magnetic_atom": -8.0}, {"order": "parallel spins", "energy_meV_per_magnetic_atom": 0}]}, "ground_state": {"method": "r²SCAN+U", "program": "dft", "energy_above_hull_meV_per_atom": 0}, "notes_on_the_results": {"notes": ["By their coarse meshes of k-points, the list's energies can be several meV off.", "Spins are opposed in all of the Co–Co pairs at 3.87 Å and in none at 5.36 Å. The spins form alternating (001) layers, 3.4 Å apart.", "This is the lowest state found from nine collinear starts. The list's distances and energies, per Co, are from rougher runs with fewer k-points, on the structure relaxed from parallel spins. With the two compared states relaxed and with the full k-points, this state lies 12.0 meV per Co below parallel spins. The list leaves out further states, from −6.6 up.", "The electrons with a U may settle in several states, and this is the lowest that a search found in this cell."]}}